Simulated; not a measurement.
{"formula": "HgZnSe2", "space_group": "I-42d", "property": "point defect", "of": {"defect": "Nd on Hg's site"}, "method": {"name": "r²SCAN+rVV10 supercell at one k-point, searched from several starting structures in PBEsol, corrected for its size, and set against HSE06's band edges, with the 4f electrons of Nd held in the core, as many as Nd³⁺ has", "program": "VASP 6.6.1, with our DFT code for the band edges and the permittivity, and pydefect 0.10.1 for the correction", "known_error": "This sort of defect wasn't checked systematically, but donors' levels deeper than 0.1 eV were 0.4 eV from measured ones on average, and anion vacancies' 0.6 eV; any level at which the 4f shell of Nd gains or loses an electron is missing, and so is any charge that needs one; formation energies were 0.5 eV off for Schottky and Frenkel pairs, nearly all in halides, and a like calculation of neutral oxygen vacancies was 0.8 eV off."}, "notes": ["Charges from +1 to −1 were calculated, in a supercell of 48 atoms whose images lie 11.0 Å apart. There, at one mean-value k-point, away from Γ, VASP relaxed eleven defect structures with PBEsol, and then, with r²SCAN+rVV10, the best at each charge that the defect held. A relaxation stops, often at its first step in the second functional, once it is predicted to gain under 4 meV more in the first or 8 meV in the second, and that gain is counted. One that runs out of steps may have up to 50 meV left. The size correction (after Kumagai and Oba) uses a static permittivity of 14.5 to 17.3 by axis, from our DFT code's perturbation theory with r²SCAN. That functional gives this crystal a direct gap of only 0.48 eV, so the permittivity is a rough one, from a coarse k-mesh that avoids the points of high symmetry.", "Only the nearest neighbours are listed, so longer bonds may be left out."], "caution": "Some of these results are doubtful; see the notes after them.", "structure": {"cell": {"a": 5.914, "c": 11.631}, "sites": [["Hg", "4a", 0, 0, 0], ["Zn", "4b", 0, 0, 0.5], ["Se", "8d", 0.2815, 0.25, 0.125]], "relaxed_in": "r²SCAN+rVV10", "starting_structure": "a calculated one from the Alexandria database"}, "values": {"host_band_gap_eV": 1.0, "stable_charges": [1, 0], "transition_levels": [{"charges": "+1/0", "above_valence_band_eV": 1.0, "below_conduction_band_eV": 0.0, "kind": "shallow donor"}], "formation_energy_with_fermi_level_at_valence_band_top_eV": {"+1": 0.56, "0": 1.56}, "formation_energy_with_fermi_level_in_mid_gap_eV": 1.06, "growth_for_these_energies": {"favours_the_defect": "most", "chemical_potentials_from_elements_at_0_K_eV": {"Nd": -4.81, "Hg": 0.0}, "in_equilibrium_with": ["the phases into which the crystal would decompose, in its place", "elemental Hg", "solid HgSe from the Materials Project", "solid Nd₂Se₃ (structure by analogy)"]}}, "ground_state": {"method": "r²SCAN+rVV10", "program": "our DFT code", "energy_above_hull_meV_per_atom": 17, "magnetic_order": "none"}, "notes_on_the_results": {"notes": ["Aligned by the mean electrostatic potential, HSE06's valence-band top lies 0.28 eV below r²SCAN+rVV10's, and its conduction-band bottom 0.29 eV above r²SCAN+rVV10's, whose gap is 0.44 eV with the supercell's settings. These values leave out spin–orbit coupling, which narrows the ground state's gap by 0.08 eV. Unless it is said below, a deep level stays put while those edges move, so its depth changes by that edge's shift.", "The level (+1/0) is shallow: no deeper state of its electron was found by a search that began in PBEsol, and a hydrogen-like model with a calculated band mass of 0.076 free-electron masses binds it by under 0.01 eV.", "At a charge of +1, it has 4 Se at 2.81 Å, where Hg had 4 Se at 2.66 Å.", "These energies put the crystal 17 meV per atom above its competing phases of other formulas, which is within the functional's error, so it is taken as level with them, which narrows the chemical potentials' range or fixes them.", "The 4f electrons of Nd are held in the core, so any band edge, level or trapping that they would bring is left out. At a charge of −1 the extra electrons spread widely from each of the search's usual starting structures that settled in PBEsol, whose conduction band lies too low. So four distorted starting structures were relaxed again at a k-point where that band lies 0.61 eV higher. The lowest structure that kept those electrons localised was relaxed in r²SCAN+rVV10 at the usual k-point, and kept them there too.", "With the Fermi level at the valence-band top, the formation energy is 3.99 eV at a charge of −1. By these runs that charge is never stable, and in a larger cell the defect may not keep it.", "The remaining notes are on the crystal's structure and ground state.", "Only estimates put some other structures of this formula higher, so one may still be lower. They rest partly on a stored DFT result in our DFT code's r²SCAN, shifted by a fit to the scale of our DFT code's r²SCAN+rVV10, and partly on a structure that a learned potential relaxed, and DFT didn't.", "In r²SCAN+rVV10, a gap as narrow as this crystal's is often half the real one, or less."]}, "run_times": {"this_property": ["Our DFT code, r²SCAN single point, 2 runs (8 atoms): 8 s (75 k-points) and 15 s (200 k-points) on 4 vCPUs (AMD EPYC).", "Our DFT code, r²SCAN single point with band energies, 2 runs (8 atoms, 147 k-points): 8 s (bands at 3 k-points) and 23 s (bands at 70 k-points) on 4 vCPUs (AMD EPYC).", "Our DFT code, HSE06 single point (8 atoms, 75 k-points): 44 s on 16 vCPUs (Intel Xeon).", "Our DFT code, r²SCAN single point with band energies (8 atoms, 5×5×5 k-mesh, bands at 4 k-points): 14 s on 4 vCPUs (Intel Xeon).", "Our DFT code, r²SCAN DFPT permittivity and Born charges with their ground state (8 atoms, 75 k-points): 23 min on 4 vCPUs (Intel Xeon).", "Our DFT code, r²SCAN DFPT Γ-point phonons with their ground state (8 atoms, 75 k-points): 12 min on 16 vCPUs (Intel Xeon).", "pydefect, finite-size charge corrections, 11 runs: 2 to 3 s each on 4 vCPUs, summing to 28 s.", "Its runs, timed or not, include those on the perfect crystal, and any on an element, but not those behind its hull of competing phases."]}}